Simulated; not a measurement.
{"formula": "La2MgZnSe5", "space_group": "Cmc2_1", "property": "surface energy and band edges", "of": {"face": "(0 0 1)", "terminations": ["half a plane of La, with Se at 0.34 Å beneath it as cut", "half a plane of La, with Se at 0.65 Å beneath it as cut"]}, "method": {"name": "r²SCAN on a slab", "program": "dft"}, "notes": ["The cut leaves half of one plane on each side, and a face that ends in a whole plane can have very different values.", "The cut breaks 16.5 La–Se (3.02 to 3.33 Å) and 2.8 Zn–Se (2.41 Å) bonds per nm², for the two new faces together.", "The slab's two sides differ, so its energy and stress are their means, and any pair of numbers is in the order of the terminations.", "The slab is bare and stoichiometric. A learned potential (PET-OMat) chose its cut.", "The remaining notes are on the crystal's structure and ground state.", "The gap in r²SCAN is typically 20 to 30% too narrow, by our tests."], "caution": "Some of these results are doubtful; see the notes after them.", "values": {"mean_surface_energy_J_per_m2": null, "ionisation_energy_eV": null, "electron_affinity_eV": null}, "structure": {"cell": {"a": 4.119, "b": 17.619, "c": 12.137}, "sites": [["La", "4a", 0, 0.1149, 0], ["La", "4a", 0, 0.1319, 0.3837], ["Mg", "4a", 0, 0.2036, 0.6749], ["Zn", "4a", 0, 0.4423, 0.2339], ["Se", "4a", 0, 0.0483, 0.63], ["Se", "4a", 0, 0.2882, 0.0246], ["Se", "4a", 0, 0.3115, 0.33], ["Se", "4a", 0, 0.3544, 0.6871], ["Se", "4a", 0, 0.4969, 0.9118]], "relaxed_in": "r²SCAN", "starting_structure": "a calculated one from the Alexandria database", "slab": {"atoms": 72, "thickness_A": 24.3, "surface_cell": {"a": 8.24, "b": 9.05, "gamma": 76.8}}}, "ground_state": {"method": "r²SCAN", "program": "dft", "energy_above_hull_meV_per_atom": 17, "magnetic_order": "none"}, "notes_on_the_results": {"notes": ["As cut, the slab has an electric field inside, from a polar cut or from charge that passes between its sides, and it wasn't relaxed. Another termination of this face needn't have one. Such a field tilts a slab's levels, and makes its energy depend on its thickness. So its figures are unreliable, and none is given as a value."], "on_the_method": {"known_error": "None applies, since it gives no value."}}, "run_times": {"this_property": ["The learned potential PET-OMat, first guess at the structure, which DFT may not use (18 atoms): 10 s on 4 vCPUs (AMD EPYC).", "The learned potential PET-OMat, screening and relaxations of candidate slabs, 4 runs (at most 128 atoms): from 46 s (1 face) to 5.8 min (14 faces) on 16 vCPUs (AMD EPYC), summing to 9.3 min.", "r²SCAN relaxation in a fixed cell, 6 runs (cell with vacuum): from 26 s (36 atoms, 8 k-points, 4 steps) to 5.1 min (144 atoms, 4 k-points, 8 steps) on 16 vCPUs (Intel Xeon), summing to 10 min.", "r²SCAN single point, 8 runs: from 42 s (36 atoms, 3 k-points, cell with vacuum) to 2.2 min (36 atoms, 10 k-points, cell with vacuum) on 4 vCPUs (Intel Xeon), summing to 11 min.", "r²SCAN single point, 21 runs: from 20 s (36 atoms, 18 k-points) to 21 min (108 atoms, 28 k-points, cell with vacuum) on 16 vCPUs (Intel Xeon), summing to 90 min.", "r²SCAN single point with band energies, 3 runs (cell with vacuum): from 2.0 min (54 atoms, 10 k-points, bands at 21 k-points) to 14 min (144 atoms, 6 k-points, bands at 12 k-points) on 16 vCPUs (Intel Xeon), summing to 20 min.", "r²SCAN single point with band energies, 2 runs (18 atoms, bands at 1 k-point): 37 s (20 k-points) and 71 s (60 k-points) on 4 vCPUs (Intel Xeon).", "HSE06 single point with band energies (18 atoms, 60 k-points, bands at 1 k-point): 58 s on 32 vCPUs (Intel Xeon).", "HSE06 single point, 3 runs (cell with vacuum): from 89 s (36 atoms, 3 k-points) to 8.8 min (90 atoms, 2 k-points) on 16 vCPUs (Intel Xeon), summing to 12 min.", "Together these used 39 vCPU-hours.", "These runs were for 8 cuts of its faces together."]}}